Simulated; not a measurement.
{"formula": "K5TcO6", "space_group": "C2/m", "property": "effective masses", "method": {"name": "r²SCAN without spin–orbit coupling or phonons, as the bare bands' conductivity masses, averaged over each edge's carriers at 300 K", "program": "The DFT code and BoltzTraP2 26.3.1", "known_error": "We have no test on bands as narrow as its holes', whose masses depend strongly on the functional, and whose real carriers often hop as small polarons, while in our tests the electrons' masses of 12 semiconductors were 8% off HSE06's."}, "notes": ["A carrier's mass is the harmonic mean over directions.", "The distance to the next band is the least at one k-point, among the states within 0.1 eV of the edge.", "Coordinates of k are in the reciprocal axes of the conventional cell.", "The remaining notes are on the crystal's structure and ground state.", "The gap in r²SCAN is typically 20 to 30% too narrow, by our tests."], "structure": {"cell": {"a": 6.319, "b": 10.827, "c": 6.153, "beta": 110.63}, "sites": [["K", "2a", 0, 0, 0], ["K", "4g", 0, 0.3326, 0], ["K", "4h", 0, 0.1664, 0.5], ["Tc", "2d", 0, 0.5, 0.5], ["O", "4i", 0.319, 0, 0.6876], ["O", "8j", 0.1874, 0.376, 0.6927]], "relaxed_in": "r²SCAN", "starting_structure": "a calculated one from the Open Quantum Materials Database"}, "values": {"electron_mass_mₑ": 2.6, "electron_masses_by_direction_mₑ": {"at 7° from [101]": 2.0, "along b": 2.8, "at 8° from [10−1]": 3.4}, "electron_density_of_states_mass_mₑ": 3.9, "effective_density_of_conduction_states_at_300_K_per_cm3": 2e+20, "conduction_bottom_at": "zone-boundary point k = (0, 1, 0)", "distance_to_the_next_conduction_band_eV": 0.06, "hole_mass_mₑ": 10, "hole_masses_by_direction_mₑ": {"at 7° from [101]": 6.9, "at 9° from [10−1]": 9.9, "along b": 23}, "hole_density_of_states_mass_mₑ": 19, "effective_density_of_valence_states_at_300_K_per_cm3": 2.2e+21, "valence_top_at": "zone-boundary point k = (0, 1, 0.5)", "distance_to_the_next_valence_band_eV": 0.0}, "ground_state": {"method": "r²SCAN", "program": "dft", "energy_above_hull_meV_per_atom": 0, "magnetic_order": "none"}, "run_times": {"this_property": ["r²SCAN single point with band energies, 5 runs (12 atoms, 60 k-points): from 7 s (bands at 88 k-points) to 16 s (bands at 320 k-points) on 16 vCPUs (AMD EPYC), summing to 60 s.", "r²SCAN single point with band energies (12 atoms, 60 k-points, bands at 1 k-point): 7 s on 4 vCPUs (AMD EPYC).", "BoltzTraP2, band interpolation and Boltzmann transport (12 atoms, 7 bands, 543 irreducible k-points): 9 s on 4 vCPUs (Intel Xeon).", "Together these used 17 vCPU-minutes."]}}